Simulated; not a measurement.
{"formula": "CdZnSe2", "space_group": "P3m1", "property": "point defect", "of": {"defect": "Zn vacancy"}, "method": {"name": "r²SCAN+rVV10 supercell at one k-point, searched from several starting structures in PBEsol, corrected for its size, and set against HSE06's band edges", "program": "VASP 6.6.1, with our DFT code for the band edges and the permittivity, and pydefect 0.10.1 for the correction", "known_error": "This sort of defect wasn't checked systematically, but donors' levels deeper than 0.1 eV were 0.4 eV from measured ones on average, and anion vacancies' 0.6 eV, and localised holes were up to 0.8 eV too deep; formation energies were 0.5 eV off for Schottky and Frenkel pairs, nearly all in halides, and a like calculation of neutral oxygen vacancies was 0.8 eV off."}, "notes": ["Charges from +4 to −2 were calculated, in a supercell of 48 atoms whose images lie 10.7 Å apart. There, at one mean-value k-point, away from Γ, VASP relaxed 31 defect structures with PBEsol, and then, with r²SCAN+rVV10, the best at each charge that the defect held. A relaxation stops, often at its first step in the second functional, once it is predicted to gain under 4 meV more in the first or 8 meV in the second, and that gain is counted. One that runs out of steps may have up to 50 meV left. The size correction (after Kumagai and Oba) uses a static permittivity of 9.5 to 9.7 by axis.", "The remaining notes are on the crystal's structure and ground state.", "The gap in r²SCAN+rVV10 is typically 20 to 30% too narrow, by our tests."], "caution": "Some of these results are doubtful; see the notes after them.", "structure": {"cell": {"a": 4.13, "c": 6.857}, "sites": [["Cd", "1a", 0, 0, 0], ["Zn", "1b", "1/3", "2/3", 0.492], ["Se", "1a", 0, 0, 0.3836], ["Se", "1b", "1/3", "2/3", 0.8476]], "relaxed_in": "r²SCAN+rVV10", "starting_structure": "a calculated one from the Open Quantum Materials Database"}, "values": {"host_band_gap_eV": 1.76, "stable_charges": [2, 0, -1, -2], "transition_levels": [{"charges": "+2/0", "above_valence_band_eV": 0.15, "below_conduction_band_eV": 1.6}, {"charges": "0/-1", "above_valence_band_eV": null, "below_conduction_band_eV": null}, {"charges": "-1/-2", "above_valence_band_eV": 0.69, "below_conduction_band_eV": 1.07, "kind": "hole localised at the defect"}], "formation_energy_with_fermi_level_at_valence_band_top_eV": {"+2": 1.77, "+1": 2.49, "0": 2.08, "-1": 2.25, "-2": 2.94}, "formation_energy_with_fermi_level_in_mid_gap_eV": 1.19, "growth_for_these_energies": {"favours_the_defect": "most", "chemical_potentials_from_elements_at_0_K_eV": {"Zn": -1.66}, "in_equilibrium_with": ["the phases into which the crystal would decompose, in its place", "elemental Se", "solid ZnSe from the Materials Project"]}, "opposite_growth": {"chemical_potentials_from_elements_at_0_K_eV": {"Zn": -0.2}, "in_equilibrium_with": ["the phases into which the crystal would decompose, in its place", "elemental Cd", "solid CdSe from the Materials Project", "solid ZnSe from the Materials Project"], "adds_to_formation_energy_eV": 1.45}, "unpaired_electrons": {"+2": 0, "0": 0, "-1": 1, "-2": 0}, "capture_of_a_carrier": {"charge_before": -1, "captures": "electron", "zero_phonon_line_eV": 1.07, "relaxation_energy_eV": 0.39, "mean_phonon_energy_meV": 13, "huang_rhys_factor": 29.9, "classical_barrier_to_nonradiative_capture_eV": 0.29, "emission_peak_if_radiative_eV": 0.67, "emission_width_at_300_K_eV": 0.34}}, "ground_state": {"method": "r²SCAN+rVV10", "program": "our DFT code", "energy_above_hull_meV_per_atom": 29, "magnetic_order": "none"}, "notes_on_the_results": {"notes": ["Aligned by the mean electrostatic potential, HSE06's valence-band top lies 0.29 eV below r²SCAN+rVV10's, and its conduction-band bottom 0.26 eV above r²SCAN+rVV10's, whose gap is 1.21 eV with the supercell's settings. Unless it is said below, a deep level stays put while those edges move, so its depth changes by that edge's shift.", "The level (+2/0) takes more than one electron at once (negative U), and there the charge +1 lies 0.56 eV higher. The level (0/−1) isn't settled, since if the localised hole comes out too deep, it comes out too near the valence band. The crossing (0/−2) doesn't depend on that, and lies 0.43 eV above the valence-band top. At the level (−1/−2) the hole is localised on a single Se (one with 3 Cd neighbours). Its energy is taken from the orbital that it empties, in the distorted cell with that orbital filled, since r²SCAN would spread it out, and moves with the valence-band top from r²SCAN to HSE06.", "At a charge of −2, its 4 nearest Se (at first 2.44 to 2.50 Å away) move about 0.1 Å inwards. At a charge of 0, its 4 nearest Se (at first 2.44 to 2.50 Å away) move by 0.1 to 0.5 Å inwards, and two Se have formed a bond of 2.42 Å. At a charge of +2, one Se atom nearby moves 2.9 Å, into the empty site, and then has 3 Se at 2.60 to 2.63 Å. At a charge of −1 the defect has the localised hole. 57% of its orbital is on one Se. The Se's 3 bonds to Cd, of 2.56 Å, lengthen by 0.06 Å. The Se moves 0.41 Å relative to those neighbours.", "These energies put the crystal 29 meV per atom above its competing phases of other formulas, which is within the functional's error, so it is taken as level with them, which narrows the chemical potentials' range or fixes them.", "At a charge of −1 the defect can capture an electron from the conduction-band bottom, which frees 1.07 eV. The atoms then move, by 6.3 amu^½ Å in mass-weighted distance, and give 0.39 eV to phonons, so the emission peaks at 0.67 eV. Of that relaxation, 0.08 eV is the correction for the cell's size, mostly for the ions' polarisation beyond it. The motion and its forces are only those within the cell. By the forces that set off that motion, the phonons' mean energy is 13 meV, and so the Huang–Rhys factor is 30. That makes the band 0.17 eV wide at half its height in the cold, and 0.34 eV at 300 K. The two states' parabolas cross 0.29 eV up, which is the classical barrier to capture without light. Any error in HSE06's gap passes into these energies. Stiff modes rule the phonons' mean energy, so the Huang–Rhys factor is a lower bound. In our tests in GaN, this method's emission peaks were 0.15 to 0.9 eV too low.", "At a charge of 0 or above, the vacancy's holes can bond the anions around it in many ways. So further starting structures brought those anions together, or moved one towards the empty site. The most promising new structures, if any, were also relaxed in r²SCAN+rVV10, and count where it finds them clearly lower. A still lower one isn't ruled out. That near the valence-band top, and at so high a charge, (+2/0) may not lie in the gap at all, given the error of the correction for the cell's size.", "These numbers aren't settled, and are only for information. Counted from the valence-band top, the runs put the level (0/−1) at 0.17 eV.", "With the Fermi level less than 0.29 eV below the conduction-band bottom its energy is below zero, so it would form until it had pushed the Fermi level back.", "The level (+2/0) lies inside r²SCAN's own valence band, and would leave the gap if it moved with that edge to HSE06's. The charge −1 is stable by only 0.26 eV, which is within this method's error, so it may not be stable at all. At a charge of +2 it has in effect become Se on Zn's site beside a vacancy of Se. No barrier to that change was calculated, so a plain vacancy may persist, with other levels. Only the nearest neighbours are listed, so longer bonds may be left out.", "The remaining notes are on the crystal's structure and ground state.", "Another structure of this formula, one built by analogy in space group I-42d, lies 25 meV per atom below the crystal."]}, "run_times": {"this_property": ["Our DFT code, r²SCAN single point, 2 runs (4 atoms): 5 s (144 k-points) and 8 s (450 k-points) on 4 vCPUs (AMD EPYC).", "Our DFT code, r²SCAN single point with band energies, 2 runs (4 atoms, 144 k-points): 7 s (bands at 4 k-points) and 10 s (bands at 82 k-points) on 4 vCPUs (AMD EPYC).", "Our DFT code, HSE06 single point (4 atoms, 196 k-points): 22 s on 16 vCPUs (Intel Xeon).", "Our DFT code, r²SCAN single point with band energies (4 atoms, 240 k-points, bands at 4 k-points): 9 s on 4 vCPUs (Intel Xeon).", "Our DFT code, r²SCAN DFPT Γ-point phonons, permittivity and Born charges with their ground state (4 atoms, 288 k-points, 648-point k-mesh for the density and further k-points of its own for the field's response): 41 s on 16 vCPUs (Intel Xeon).", "pydefect, finite-size charge corrections, 35 runs: 1 to 4 s each on 4 vCPUs, summing to 90 s.", "Its runs, timed or not, include those on the perfect crystal, and any on an element, but not those behind its hull of competing phases."]}}